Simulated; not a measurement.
{"formula": "KAsO3", "space_group": "P-1", "property": "orbital make-up of the electronic states", "method": {"name": "r²SCAN, with Löwdin's projections of the states", "program": "our DFT code", "known_error": "In our tests on 61 crystals, our DFT code and VASP agreed within 0.05 eV on a centre and 1 point on a share nine times in ten, but another choice of orbitals often changes a share by 10 to 60% of itself, and typically moves a centre by 0.1 eV, or by 0.3 for an early metal's d and 0.7 for a metal's p."}, "notes": ["Our DFT code projects the states on free atoms' orbitals, made orthogonal by Löwdin's method, and our own script averages over energy, so counts and shares are approximate.", "A shell's centre is the mean energy of the middle 80% of its filled states, over all its element's atoms, and its marks are the means around their 10% and 90% points. Its count includes its share of the bonds, so a formally empty shell has one too.", "What a shell has below the lowest energy that is counted, as in the 2s bands of N, O and F, is left out, so its count can be short.", "Energies are from the valence-band top, and states are counted down to −12 eV, or −17 for K 3p and As 4s. A shell may have gaps between its marks, so its centre is a mean and needn't be a level. Weight in a distant band can pull a mark far out, and the centre too.", "The shares of the highest filled and the lowest empty state are means over any states that are degenerate with them. Those within 0.3 eV can differ, since a flatter band nearby can outweigh that state.", "The remaining notes are on the crystal's structure and ground state.", "The gap in r²SCAN is typically 20 to 30% too narrow, by our tests."], "caution": "Some of these results are doubtful; see the notes after them.", "structure": {"cell": {"a": 7.573, "b": 7.579, "c": 10.32, "alpha": 85.41, "beta": 68.82, "gamma": 73.01}, "sites": [["K", "2i", 0.09, 0.3974, 0.1609], ["K", "2i", 0.2453, 0.2618, 0.4985], ["K", "2i", 0.2704, 0.9496, 0.837], ["As", "2i", 0.1686, 0.8602, 0.206], ["As", "2i", 0.2697, 0.7632, 0.4765], ["As", "2i", 0.4749, 0.4795, 0.7984], ["O", "2i", -0.0012, 0.251, 0.7566], ["O", "2i", 0.1142, 0.6407, 0.5442], ["O", "2i", 0.1443, 0.0412, 0.1092], ["O", "2i", 0.1921, 0.9267, 0.3588], ["O", "2i", 0.2406, 0.5399, 0.8942], ["O", "2i", 0.3325, 0.8799, 0.5709], ["O", "2i", 0.4035, 0.365, 0.2374], ["O", "2i", 0.4099, 0.7136, 0.122], ["O", "2i", 0.5013, 0.3733, 0.6419]], "relaxed_in": "r²SCAN", "starting_structure": "a calculated one from the Materials Project"}, "values": {"filled_shells": {"K 3p": {"electrons_per_atom": 6.0, "centre_eV": -10.38, "lower_mark_eV": -10.9, "upper_mark_eV": -10.1}, "As 4s": {"electrons_per_atom": 0.5, "centre_eV": -8.07, "lower_mark_eV": -9.3, "upper_mark_eV": -5.0}, "As 4p": {"electrons_per_atom": 1.3, "centre_eV": -4.17, "lower_mark_eV": -7.6, "upper_mark_eV": -1.5}, "O 2p": {"electrons_per_atom": 5.0, "centre_eV": -1.81, "lower_mark_eV": -5.8, "upper_mark_eV": -0.2}}, "shares_within_0.3_eV_of_the_valence_band_top_percent": {"O 2p": 97, "the rest": 2}, "shares_within_0.3_eV_of_the_conduction_band_bottom_percent": {"O 2p": 26, "As 4s": 21, "As 4p": 1, "the rest": 52}, "shares_of_the_highest_filled_state_percent": {"O 2p": 98, "the rest": 2}, "shares_of_the_lowest_empty_state_percent": {"O 2p": 22, "As 4s": 19, "As 4p": 1, "the rest": 58}}, "ground_state": {"method": "r²SCAN", "program": "our DFT code", "energy_above_hull_meV_per_atom": 0, "magnetic_order": "none"}, "notes_on_the_results": {"notes": ["The highest energy at which K 3p holds most of the states is −10.04 eV, and the next band begins 0.85 eV above that.", "The rest of the states lies in shells that aren't named, such as most elements' outer s, or in no orbital, as between the atoms. At the conduction-band bottom it is so large that the named shells are a poor description. Most metals' empty p shells aren't projected on, so their neighbours' counts and shares take in part of that weight."]}, "run_times": {"this_property": ["Our DFT code, r²SCAN single point with density of states (30 atoms, 48 k-points, 384-point k-mesh for the density of states): 3.6 min on 16 vCPUs (Intel Xeon)."]}}